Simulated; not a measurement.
{"formula": "NiIr", "space_group": "Pmmn", "property": "magnetic ground state among collinear orders", "method": {"name": "r²SCAN", "program": "dft", "known_error": "On metals of V to Ni other than oxides and halides in our tests, it told rightly whether a magnet has a net moment or is an antiferromagnet in 82 of 96, made strong magnets' net moments 14% too large on average, and gave moments to 13 of 22 that have no magnetic order. Its competing phases and elements may have used any of our builds. Put on one zero, their energies agreed within 0.13 meV per atom in nine of ten, but about one magnetic run in fifty ended in another state."}, "notes": ["The moments are spins alone, and a site's is that within a sphere whose radius is about 0.4 of its atom's shortest bond.", "The values with spin–orbit coupling rest on a further run, with no atom moved and the spins started along c. All the others leave it out.", "Plain r²SCAN's moments in the antiferromagnetic metals that we tested were about right where the measured ones are large, but 1 to 2 μB too high where those are about 2 μB or less. Plain r²SCAN also gives moments, small or large, to many metals that have no magnetic order."], "caution": "Some of these results are doubtful; see the notes after them.", "structure": {"origin_choice": 2, "cell": {"a": 2.659, "b": 4.292, "c": 4.412}, "sites": [["Ni", "2a", 0.25, 0.25, 0.0818], ["Ir", "2b", 0.25, 0.75, 0.4135]], "relaxed_in": "r²SCAN", "starting_structure": "a calculated one from the Alexandria database"}, "values": {"magnetic_order": "antiferromagnetic", "kind_of_order_is_decided_in_this_method": true, "net_moment_μB_per_formula_unit": 0.0, "site_moments_μB": {"Ni": [0.52, -0.52], "Ir": [0.04, -0.04]}, "with_spin_orbit": {"sizes_of_spin_moments_μB": {"Ni": 0.44}}, "without_it_on_the_same_k_points": {"sizes_of_spin_moments_μB": {"Ni": 0.49}}, "list_of_orders": [{"order": "the ground state's order (spins opposed in all of the Ni–Ni pairs at 2.62 Å, none at 2.66 Å and none at 4.29 Å)", "energy_meV_per_magnetic_atom": -10.2}, {"order": "spins opposed in half of the Ni–Ni pairs at 2.62 Å, all at 2.66 Å and none at 4.29 Å", "energy_meV_per_magnetic_atom": -5.3}, {"order": "spins opposed in half of the Ni–Ni pairs at 2.62 Å, all at 2.66 Å and all at 4.29 Å (0.4 μB on Ni)", "energy_meV_per_magnetic_atom": -0.5}, {"order": "spins opposed in half of the Ni–Ni pairs at 2.62 Å, none at 2.66 Å and all at 4.29 Å (0.4 μB on Ni)", "energy_meV_per_magnetic_atom": -0.2}, {"order": "parallel spins", "energy_meV_per_magnetic_atom": 0}]}, "ground_state": {"method": "r²SCAN", "program": "dft", "energy_above_hull_meV_per_atom": 56}, "notes_on_the_results": {"notes": ["By their coarse meshes of k-points, the list's energies can be several meV off.", "The crystal lies 56 meV per atom above another structure of this formula, one from Alexandria in space group I4_1/amd.", "Spins are opposed in all of the Ni–Ni pairs at 2.63 Å and in none at 2.66 Å.", "This is the lowest state found from 11 collinear starts. The list's distances and energies, per Ni, are from rougher runs with fewer k-points, on the structure relaxed from parallel spins. With the two compared states relaxed and with the full k-points, this state lies 10.0 meV per Ni below parallel spins. The list leaves out the state without moments, which lies at +0.1."]}}